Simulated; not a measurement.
{"formula": "Ti5CrRu6", "space_group": "Immm", "property": "Mössbauer parameters", "of": {"nucleus": "99Ru"}, "method": {"name": "r²SCAN", "program": "dft", "known_error": "In our tests its isomer shifts missed 11 measured ones by 0.06 mm/s on average, of a range of 1.9."}, "notes": ["The parameters are for atoms at rest. Velocities are for the γ ray of 89.4 keV. The coupling is eQVzz, for the excited level's tabulated quadrupole moment Q of +231 mb (Stone, IAEA, INDC(NDS)-0833, 2021). A site's number counts its element's sites in the structure's order.", "The hyperfine field rests on the calculated magnetic order, leaves out its orbital and dipolar parts, which can be as large, and isn't given as a value. In our tests on two oxides, with parallel spins, it was 0.9 and 2.9 times the measured one.", "The isomer shift is against Ru metal, from the density at the nucleus by a straight line that is fitted to the measured shifts of 11 sites. Four of those are complex ions, which we calculated in salts of our own choice. We haven't compared this nucleus's calculated couplings with measured ones.", "The gradients are those of the magnetic state, whose order, uneven filling of the orbitals or slight distortion can give a site a gradient or an asymmetry that the structure's symmetry forbids.", "The remaining notes are on the crystal's structure and ground state.", "r²SCAN puts the magnetic metals Cr, Fe and Co too low in energy beside many of their compounds, so one that has been made can seem unstable, most of all where that element is among its competing phases.", "r²SCAN can give a metal moments that are too large, or that the real one lacks, and can choose the wrong order."], "structure": {"cell": {"a": 4.316, "b": 6.122, "c": 12.947}, "sites": [["Ti", "2a", 0, 0, 0], ["Ti", "4i", 0, 0, 0.3391], ["Ti", "4j", 0.5, 0, 0.1686], ["Cr", "2d", 0.5, 0, 0.5], ["Ru", "4h", 0, 0.2545, 0.5], ["Ru", "8l", 0, 0.2486, 0.1669]], "relaxed_in": "r²SCAN", "starting_structure": "a calculated one from the Alexandria database"}, "values": {"sites": {"Ru1": {"isomer_shift_mm_per_s": 0.01, "quadrupole_coupling_mm_per_s": -0.17, "Vzz_1e21_V_per_m2": -2.21, "asymmetry": 0.75, "Vzz_axis": "along a", "contact_hyperfine_field_T": null}, "Ru2": {"isomer_shift_mm_per_s": 0.02, "quadrupole_coupling_mm_per_s": -0.16, "Vzz_1e21_V_per_m2": -2.09, "asymmetry": 0.3, "Vzz_axis": "along its bonds to Cr and Ti", "contact_hyperfine_field_T": null}}, "mean_isomer_shift_mm_per_s": 0.02}, "ground_state": {"method": "r²SCAN", "program": "dft", "energy_above_hull_meV_per_atom": 26, "magnetic_order": "ferromagnetic"}, "notes_on_the_results": {"notes": ["At Ru1 the calculation gives a contact hyperfine field of −8.5 T, counted as positive along the crystal's net spin moment.", "At Ru2 the calculation gives a contact hyperfine field of −5.2 T, counted as positive along the crystal's net spin moment.", "By Löwdin's projections, Ru1's d orbitals hold 7.43 electrons, and dxy + dx²−y² − (dxz + dyz)/2 − dz² is −0.01, with z along the axis of Vzz; Ru2's d orbitals hold 7.42 electrons, and dxy + dx²−y² − (dxz + dyz)/2 − dz² is 0.00, with z along the axis of Vzz. These counts move charge from anions to cations, so they compare only between sites with like neighbours, and to about 0.03 electron. A positive imbalance makes Vzz more positive, but uneven p orbitals, which aren't counted, often outweigh it."]}, "run_times": {"this_property": ["r²SCAN single point with electric field gradients, 2 runs (12 atoms, spin-polarised): 44 s (540 k-points) and 68 s (1,125 k-points) on 16 vCPUs (AMD EPYC).", "r²SCAN single point (12 atoms, 576 k-points, spin-polarised): 57 s on 16 vCPUs (AMD EPYC).", "Together these used 45 vCPU-minutes."]}}